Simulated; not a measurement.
{"formula": "PrLuSe3", "space_group": "Cmcm", "property": "an insulator's quasiparticle gap, as photoemission measures it", "method": {"name": "G₀W₀, starting from the crystal as relaxed in r²SCAN+rVV10", "program": "dft", "settings": {"start": "PBE"}, "as_run": ["G₀W₀ from PBE, by the DFT code, on the structure that r²SCAN+rVV10 relaxed in the DFT code, with the screening's full dependence on frequency and without spin–orbit coupling or phonons. G₀W₀'s gap includes the effect of the self-energy's off-diagonal terms."], "by_quantity": ["band gap, least direct gap: G₀W₀ from PBE"], "in_general": "One step of many-body perturbation theory corrects a starting functional's band edges for screened exchange and correlation. Excitons, phonons and spin–orbit coupling, which usually lower absorption edges, are left out. Started from r²SCAN it averaged 0.1 eV above 24 simple solids' measured gaps, and started from HSE06 0.3, scattering by 0.2. Those tests extrapolated the basis, where this calculation takes the DFT code's correction for it, and their errors needn't hold where compact d or f levels form a band edge. None of these tests had the self-energy's off-diagonal terms. The DFT code calculates the quasiparticle levels. Our own scripts extrapolate them in k-points, apply the DFT code's correction for the incomplete basis and the effect of its off-diagonal terms, interpolate the corrections onto the crystal's denser bands, and for heavy atoms may estimate spin–orbit coupling from its effect in r²SCAN.", "caveats": ["One step of GW depends on its start. From PBE it usually leaves gaps too narrow, most with shallow filled d levels, or where it more than doubles PBE's gap.", "Our PAW files hold the 4f electrons of Pr in the core, as those of a trivalent ion, so its 4f moments and levels are left out unless a method treats that shell by name."]}, "caution": "Some of these results are doubtful; see the notes after them.", "values": {"band_gap_by_G₀W₀_from_PBE_in_eV": 1.33, "least_direct_gap_by_G₀W₀_from_PBE_in_eV": 1.79, "excess_of_the_least_direct_gap_over_the_band_gap_by_G₀W₀_from_PBE_in_eV": 0.47}, "structure": {"cell": {"a": 4.02, "b": 13.026, "c": 9.926}, "sites": [["Pr", "4c", 0, 0.2522, 0.25], ["Lu", "4a", 0, 0, 0], ["Se", "4c", 0, 0.9163, 0.25], ["Se", "8f", 0, 0.3573, 0.5613]], "relaxed_in": "r²SCAN+rVV10", "starting_structure": "a measured one from the Crystallography Open Database"}, "notes_on_the_results": {"notes": ["G₀W₀ from PBE, by the DFT code, on the structure that r²SCAN+rVV10 relaxed in the DFT code, with the screening's full dependence on frequency and without spin–orbit coupling or phonons. G₀W₀'s gap includes the effect of the self-energy's off-diagonal terms.", "Band gap by G₀W₀: 1.33 eV, indirect, from Γ to the zone-boundary point k = (0, 1, 0). The least direct gap is 1.79 eV, at a point near k = (0, 0.67, 0). Here k is in the reciprocal axes of the conventional cell.", "In PBE, G₀W₀'s two edge states lie 0.40 eV apart. With bare exact exchange in place of PBE's exchange and correlation they would lie 6.3 eV apart, so screening and the bands' mixing together take back 5.0 eV. The quasiparticles' weights Z are 0.77 at the top and 0.79 at the bottom.", "Convergence: 48 k-points, with the screening and the empty bands cut off at 100 eV, give an unconverged 1.22 eV between the two states that form the edges once the basis is corrected, but before the bands mix. Extrapolating the mesh, from 24 and 48 points, changes that by +0.01 eV. The DFT code's own correction for the incomplete basis, taken from two further runs on that finer mesh, one without it and one with it and with the program's own choice of bands and screening cutoff, changes it by +0.10 eV. The self-energy's off-diagonal terms, which let the bands mix, are from one more run on that mesh, and change the gap by 0.00 eV. The numerical error is about ±0.25 eV, mostly from the basis. That error's share from the basis isn't measured for this crystal, but is taken as 40% of the correction, and at least 0.25 eV. That of the mixing isn't estimated, and is left out.", "Where PBE mixes Lu's filled 4f levels into the valence top, the off-diagonal terms can undo part of that and raise the top, though no second code has checked by how much. The weights Z, the gaps between the same states and any remark on the bands' order are for the states before they mix. The compact f levels of Lu converge very slowly with the basis in GW, so where they form a band edge, the gap rests on the DFT code's correction for that basis, and may be off by a few tenths of an eV. But its accuracy isn't established for Lu, where the error may be larger. The 4f electrons of Pr are held in the core, so this is the gap between the other bands, and any 4f level inside it is missed.", "The self-energy's off-diagonal terms, which G₀W₀ usually leaves out, are included here. They change its band gap by 0.00 eV, and that figure may be off by an amount that isn't measured for this crystal."], "on_the_method": {"caveats": ["Where PBE mixes Lu's filled 4f levels into the valence top, the off-diagonal terms can undo part of that and raise the top, though no second code has checked by how much. The weights Z, the gaps between the same states and any remark on the bands' order are for the states before they mix. The compact f levels of Lu converge very slowly with the basis in GW, so where they form a band edge, the gap rests on the DFT code's correction for that basis, and may be off by a few tenths of an eV. But its accuracy isn't established for Lu, where the error may be larger.", "The self-energy's off-diagonal terms, which G₀W₀ usually leaves out, are included here. They change its band gap by 0.00 eV, and that figure may be off by an amount that isn't measured for this crystal.", "The numerical error is about ±0.25 eV, mostly from the basis. That error's share from the basis isn't measured for this crystal, but is taken as 40% of the correction, and at least 0.25 eV. That of the mixing isn't estimated, and is left out."], "uncertainty_of_the_calculation": {"band gap": "0.25 eV"}}}, "run_times": {"this_calculation": ["G₀W₀@PBE quasiparticle energies with their ground state, 2 runs (10 atoms, 674 bands, 100 eV screening cutoff): 11 min (24 k-points) and 28 min (48 k-points) on 16 vCPUs (Intel Xeon).", "G₀W₀@PBE quasiparticle energies without the basis correction, with their ground state (10 atoms, 48 k-points, 674 bands, 100 eV screening cutoff): 2.9 min on 4 vCPUs (Intel Xeon).", "G₀W₀@PBE quasiparticle energies with the basis correction, with their ground state (10 atoms, 48 k-points, 432 bands, 100 eV screening cutoff): 2.5 min on 4 vCPUs (Intel Xeon).", "G₀W₀@PBE quasiparticle energies with the basis correction and off-diagonal terms, with their ground state (10 atoms, 48 k-points, 432 bands, 100 eV screening cutoff): 4.6 min on 4 vCPUs (Intel Xeon).", "r²SCAN+rVV10 single point with band energies (10 atoms, 96 k-points, bands at 11 k-points): 11 s on 4 vCPUs (AMD EPYC).", "Together these used 11 vCPU-hours."]}}